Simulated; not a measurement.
{"formula": "La2IrCu", "space_group": "Amm2", "property": "Bader charges", "method": {"name": "r²SCAN, with Bader's analysis of the density", "program": "our DFT code", "known_error": "In our tests on over 100 crystals, our DFT code's and VASP's mean charges of an element differed by 0.01 e in the median, and by about 0.3 e at most, in perchlorates, where our DFT code's match a calculation with all the electrons."}, "notes": ["A Bader charge is not an oxidation state: in a salt it's usually smaller, and in an alloy it also counts how the atoms share the space.", "Our own script averages the atoms' charges, and gives any maximum of the density on a bond between two like atoms of a non-metal or metalloid to those atoms.", "Electrons between the atoms, as in an electride, count as an atom's unless the density has a maximum there.", "The values leave out spin–orbit coupling."], "caution": "The crystal's structure or ground state is in some doubt; see the notes after the results.", "structure": {"cell": {"a": 4.478, "b": 4.049, "c": 10.751}, "sites": [["La", "2a", 0, 0, 0], ["La", "2b", 0.5, 0, 0.2736], ["Ir", "2a", 0, 0, 0.7156], ["Cu", "2b", 0.5, 0, 0.5664]], "relaxed_in": "r²SCAN", "starting_structure": "a calculated one from the Open Quantum Materials Database"}, "values": {"mean_charges_e": {"La": 1.31, "Ir": -1.74, "Cu": -0.88}, "mean_basin_volumes_Å3": {"La": 23.4, "Ir": 29.2, "Cu": 21.5}}, "ground_state": {"method": "r²SCAN", "program": "our DFT code", "energy_above_hull_meV_per_atom": 39, "magnetic_order": "none"}, "notes_on_the_results": {"notes": ["The remaining notes are on the crystal's structure and ground state.", "Another structure of this formula, one from OQMD in space group P2_1/m, lies 37 meV per atom below the crystal."]}, "run_times": {"this_property": ["Our DFT code, r²SCAN single point with Bader charges (4 atoms, 2,112 k-points): 83 s on 4 vCPUs (Intel Xeon)."]}}